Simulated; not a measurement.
{"formula": "Li2CaAt4", "space_group": "C2/m", "property": "spin–orbit splittings at the band edges", "method": {"name": "r²SCAN with spin–orbit coupling", "program": "dft", "known_error": "In our tests on 11 semiconductors with no atom heavier than tellurium, r²SCAN's split-off energies were typically 5% under the measured ones (in Carrier and Wei, arXiv:cond-mat/0403409), while its gaps are usually too narrow, and its spin splittings have had only one test against measurement (Sakano et al., arXiv:1205.3005)."}, "notes": ["The bands, and so the gap, were made self-consistent with spin–orbit coupling, with no atom moved.", "The crystal has an inversion, which with time reversal keeps every level twofold, so no band's spins are split.", "The remaining notes are on the crystal's structure and ground state.", "Nearly all the compounds of At from which the hull is built are copies of like elements' compounds, so a missing competing phase is likelier than usual.", "Spin–orbit coupling, left out unless a result names it, is strong in At. In our r²SCAN tests it raised four astatides' formation energies by 0.2 eV per At atom, lowered KAtF₄'s by as much, and narrowed the astatides' gaps by up to 0.9 eV.", "The gap in r²SCAN+rVV10 is typically 20 to 30% too narrow, by our tests.", "With spin–orbit coupling a gap in r²SCAN+rVV10 is usually too narrow, so it needn't be nearer the real one than the gap without."], "caution": "Some of these results are doubtful; see the notes after them.", "values": {"r²SCAN_gap_without_the_coupling_eV": 3.46, "r²SCAN_gap_with_the_coupling_eV": 2.6, "valence_top_at": "Γ", "conduction_bottom_at": "Γ", "valence_spin_splitting_meV": 0, "valence_spin_splitting_coefficient_α_eV_Å": 0, "conduction_spin_splitting_meV": 0, "conduction_spin_splitting_coefficient_α_eV_Å": 0}, "structure": {"cell": {"a": 16.214, "b": 4.505, "c": 7.605, "beta": 115.75}, "sites": [["Li", "4i", 0.2667, 0, 0.3158], ["Ca", "2a", 0, 0, 0], ["At", "4i", 0.1236, 0, 0.4601], ["At", "4i", 0.3651, 0, 0.0315]], "relaxed_in": "r²SCAN+rVV10", "starting_structure": "a guess, made by putting other elements into another crystal's structure, with its cell estimated from like compounds, by learned potentials and a fit to DFT's volumes"}, "ground_state": {"method": "r²SCAN+rVV10", "program": "dft", "energy_above_hull_meV_per_atom": 26, "magnetic_order": "none"}, "notes_on_the_results": {"notes": ["Without the coupling, the valence edge at Γ has three levels within 144 meV. With it, the second pair of levels there lies 86 meV lower than the first, and the third 571 meV lower. The closest fit to one threefold level has a split-off energy of 518 meV. That doesn't count as a value, since without the coupling another level lies only 246 meV beyond them, and may be among those pairs.", "Without the coupling, the conduction edge isn't a threefold level that lies clear of the other bands, so it gets no split-off energy.", "The remaining notes are on the crystal's structure and ground state.", "The crystal's relaxation moved far from the starting structure.", "The crystal's relaxation began from a learned potential's guess, far from the starting structure, from which it couldn't be completed."]}, "run_times": {"this_property": ["r²SCAN single point, 2 runs (7 atoms): 10 s (45 k-points) and 25 s (160 k-points) on 4 vCPUs (Intel Xeon).", "r²SCAN single point with band energies, 2 runs (7 atoms, 45 k-points): 21 s (bands at 21 k-points) and 45 s (bands at 104 k-points) on 4 vCPUs (Intel Xeon).", "r²SCAN+SOC single point with band energies (7 atoms, 45 k-points, with a search for the band edges over many further k-points): 3.5 min on 16 vCPUs (Intel Xeon).", "Together these used 62 vCPU-minutes."]}}